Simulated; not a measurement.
{"formula": "PbMoO4", "space_group": "I4_1/a", "property": "the optical frequencies, with the atoms that move in each", "method": {"name": "lattice dynamics at Γ, starting from the crystal as relaxed in BEEF-vdW", "program": "VASP 6.6.1", "run_in": "BEEF-vdW", "as_run": ["VASP calculated the vibrations at Γ from displacements in BEEF-vdW, for the relaxed crystal."], "in_general": "The harmonic frequencies at the zone centre of the primitive cell are calculated in the ground state's own method and magnetic order, for a metal or an insulator. They leave out the longitudinal shift, anharmonicity and the rest of the zone, so they can't show that a crystal is stable. Against 15 or more crystals' measurements, r²SCAN's and HSE06's highest frequency was typically 2 or 3% off, more if soft. Our DFT code gives the force constants, or VASP the forces on displaced atoms, from which our own scripts take them. The scripts impose the crystal's symmetry and the acoustic sum rule, and find the modes."}, "notes": ["VASP calculated the vibrations at Γ from displacements in BEEF-vdW, for the relaxed crystal."], "structure": {"origin_choice": 2, "cell": {"a": 5.54, "c": 12.447}, "sites": [["Pb", "4a", 0, 0.25, 0.125], ["Mo", "4b", 0, 0.25, 0.625], ["O", "16f", 0.1324, 0.0156, 0.7042]], "relaxed_in": "BEEF-vdW", "starting_structure": "a measured one from the Crystallography Open Database"}, "values": {"lowest_optical_vibration_at_Γ_in_cm⁻¹": 50, "highest_vibration_at_Γ_without_the_longitudinal_shift_in_cm⁻¹": 848}, "notes_on_the_results": {"notes": ["Optical vibrations at Γ in cm⁻¹, each with the element that has the largest share of its kinetic energy: 50 (×2, 95% Pb), 52 (43% Pb), 56 (87% Pb), 69 (×2, 39% Pb), 79 (62% Mo), 101 (×2, 49% Mo), 107 (×2, 94% O), 163 (100% O), 179 (×2, 83% O), 211 (100% O), 260 (84% O), 293 (×2, 81% O), 304 (99% O), 305 (100% O), 342 (96% O), 345 (×2, 91% O), 357 (97% O), 367 (100% O), 727 (×2, 76% O), 734 (80% O), 735 (×2, 76% O), 756 (75% O), 846 (100% O), 848 (100% O). In a polar crystal these are the transverse frequencies.", "Each element's frequency in cm⁻¹, if one of its atoms moved in every primitive cell, all in step, with the other atoms held, as a root mean square over sites and directions: Pb 58, Mo 378 and O 459. The root mean square of all the frequencies at Γ, with the three acoustic ones as zero, is 406 cm⁻¹."]}, "run_times": {"this_calculation": ["VASP, BEEF-vdW forces in one displaced cell for Γ phonons, 10 runs (12 atoms, 4×4×4 k-mesh): 2.2 to 4.2 min each on 16 vCPUs, summing to 34 min."]}}